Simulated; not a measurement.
{"formula": "CdRhTeO6", "space_group": "P-31c", "property": "refractive index and optical absorption", "method": {"name": "r²SCAN by independent particles, moved to HSE06's gap, without excitons, local fields, phonons or spin–orbit coupling", "program": "dft", "known_error": "We have no test on magnets, and in our tests on 54 other crystals with direct gaps over 1.2 eV, it missed the refractive index measured below the gap by 3% on average."}, "notes": ["Spin–orbit coupling, which is left out, may change the gap and this spectrum.", "The onsets share the error of HSE06's gap. In our one test on a magnet of a 4d or 5d metal HSE06's gap was about 2 eV wider than the measured one, and in 44 magnetic insulators of 3d metals it missed by 0.7 eV on average.", "Coordinates of k are in the reciprocal axes of the conventional cell.", "The remaining notes are on the crystal's structure and ground state.", "The magnetic orders were compared without spin–orbit coupling, which is strong on Rh, and can change which is lowest.", "r²SCAN can choose the wrong magnetic order, or give one to a crystal that really has none."], "caution": "Some of these results are doubtful; see the notes after them.", "values": {"refractive_index_at_long_wavelengths": 2.55, "electronic_permittivity": 6.53, "refractive_index_at_589_nm": 1.68, "refractive_index_at_589_nm_by_polarisation": {"across c": 2.12, "along c": 1.43}, "birefringence_at_long_wavelengths": 0.483, "birefringence_at_589_nm": 2.396, "abbe_number": null, "onset_of_direct_absorption_at_1_per_μm_eV": 1.7, "onset_above_band_gap_eV": 0.08, "onset_of_direct_absorption_at_10_per_μm_eV": 1.74, "direct_absorption_at_589_nm_per_μm": 30, "efficiency_of_an_ideal_solar_cell_0.5_μm_thick_by_direct_absorption_percent": 23.0}, "structure": {"cell": {"a": 5.18, "c": 9.615}, "sites": [["Cd", "2b", 0, 0, 0], ["Rh", "2c", "1/3", "2/3", 0.25], ["Te", "2d", "2/3", "1/3", 0.25], ["O", "12i", 0.0063, 0.3678, 0.6393]], "relaxed_in": "r²SCAN", "starting_structure": "a calculated one from the Alexandria database"}, "ground_state": {"method": "r²SCAN", "program": "dft", "energy_above_hull_meV_per_atom": 19, "magnetic_order": "ferromagnetic"}, "notes_on_the_results": {"notes": ["Every transition is moved up by 1.43 eV, which makes the least direct gap 1.70 eV, as in HSE06. The band gap in HSE06 is 1.62 eV, and without phonons nothing is absorbed between the two.", "The transition across r²SCAN's least direct gap, at a point near k = (0.54, −0.27, 0.17), is weak: its Kane energy 2|p|²/m is 0.03 eV, as a mean over polarisations (0.04 across c and 0.02 along c). No transition at that point up to 3.0 eV higher has a mean Kane energy of 1 eV. But absorption is strong just above that gap, so the transition across the least direct gap doesn't describe the edge.", "The polarisations' onsets lie close together: their spread, from where one reaches 1 per μm to where all do, is 0.02 eV.", "Up to 9 eV, the mean ε₂, smoothed by 0.1 eV, has peaks of 10 at 1.9 eV, 1.7 at 3.4 eV, 2.5 at 4.7 eV and 6.8 at 7.3 eV.", "Light of 589 nm lies above the direct gap, so the index there is the real part of a complex one, which we haven't tested and which can change fast with the wavelength. The mean index doesn't rise from 656 nm to 486, where it is 3.24 and 1.30, so it has no Abbe number.", "The mean indices, the absorption, its onsets and the efficiency are from n and k averaged over the three principal polarisations, whose permittivities are the eigenvalues of the complex tensor. The electronic permittivity is the mean of those eigenvalues in the static limit, and so needn't be the mean index squared. At 589 nm the three polarisations have indices of 0.63, 1.39 and 3.01, and coefficients 4πk/λ of 27, 14 and 49 per μm. The calculated state has less symmetry than the space group, so the principal polarisations aren't those that the space group singles out, and this spectrum is that of one domain. A figure across c is from ε averaged over that plane. Where the polarisations differ much, a real film or powder can be far from their mean, depending on its grains' size and orientation. Strong transitions at lower photon energies push at least one polarisation's ε₁ near or below zero there. Local fields and those transitions' lifetimes would move and weaken that resonance, so the values at this wavelength are only rough.", "Sunlight (AM1.5G) offers 24.7 mA/cm² above the band gap of 1.62 eV, of which a film 500 nm thick on a mirror, with no reflection at its front, absorbs 19.0 by direct transitions. With only the radiative loss of a perfect absorber with that gap, a film's efficiency would be 23.0%. That is as uncertain as the absorption near the edge.", "At photon energies where a polarisation has a negative ε₁ and an ε₂ under 0.05, it reflects light and hardly absorbs it, so its k counts as zero in the absorption, the onsets and the efficiency.", "The shift exceeds the gap that it corrects, so the strength of the absorption near the edge is uncertain. Where that absorption is strong, the index is uncertain too, even at long wavelengths. In a magnet one shift for all transitions is crude, and those within an ion's own shell, which colour many such crystals, are missing. Its magnetic order, with its orbitals, has less symmetry than the given structure, and so adds to any difference between polarisations. Domains, or warmth, would average that part out. If p, d or f levels of Te form a band edge, spin–orbit coupling mixes them, which can brighten a weak or forbidden transition, though not one that parity forbids.", "The order of its orbitals, or a slight distortion, splits polarisations that the given structure makes alike, so the spread of the onsets is unsure, and the birefringence may owe something to that order.", "HSE06 can hold up moments and open a false gap in a compound of a 4d or 5d metal that is really a metal, as many ruthenates and molybdates are.", "The remaining notes are on the crystal's structure and ground state.", "A distortion to a lower symmetry strains the crystal by up to 1.0% and shifts atoms by up to 0.05 Å, which is averaged out in the structure that is given.", "Without a U, the gap in r²SCAN of a compound with moments on an open d shell can be several times too narrow."]}, "run_times": {"this_property": ["HSE06 single point with band energies (18 atoms, 32 k-points, bands at 8 k-points, spin-polarised): 2.0 min on 16 vCPUs (Intel Xeon).", "r²SCAN single point with independent-particle optics (18 atoms, 180 k-points, 151 bands, k·p interpolation between the k-points, spin-polarised): 30 s on 16 vCPUs (AMD EPYC).", "r²SCAN single point with independent-particle optics (18 atoms, 180 k-points, 1 k-point for the optics, 31 empty bands, spin-polarised): 21 s on 16 vCPUs (AMD EPYC).", "Together these used 45 vCPU-minutes."]}}